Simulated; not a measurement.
{"formula": "RbOH", "space_group": "Cmc2_1", "property": "elastic stiffness", "method": {"name": "r²SCAN, from the stresses under strains of about 1% with the atoms relaxed, at 0 K", "program": "dft", "known_error": "In our tests of r²SCAN on semiconductors and insulators without moments, the bulk modulus was typically 6% from the measured one (167 crystals), and the shear modulus 4%, mostly too high (57)."}, "notes": ["The constants are the independent ones, in Voigt's notation, with x along a and y in the plane of a and b.", "The first three moduli are a polycrystal's, as Hill's means of Reuss's and Voigt's bounds, and they give the sound speeds and the Debye temperature. The hydrostatic bulk modulus is a single crystal's, in the limit of zero pressure. The minimum conductivity is Cahill's estimate of what vibrations alone would carry in the same solid fully disordered, at high temperature, and isn't the crystal's.", "An elastically stable crystal can still have unstable vibrations.", "The remaining notes are on the crystal's structure and ground state.", "The gap in r²SCAN is typically 20 to 30% too narrow, by our tests."], "structure": {"cell": {"a": 4.121, "b": 10.845, "c": 4.217}, "sites": [["Rb", "4a", 0, 0.1381, 0], ["O", "4a", 0, 0.3995, 0.0232], ["H", "4a", 0, 0.4656, 0.8678]], "relaxed_in": "r²SCAN", "starting_structure": "a calculated one from the Materials Project"}, "values": {"bulk_modulus_GPa": 26.0, "shear_modulus_GPa": 13.0, "young_modulus_GPa": 33.4, "poisson_ratio": 0.29, "elastically_stable": true, "elastic_constants_GPa": {"C11": 51.0, "C12": 10.4, "C13": 20.7, "C22": 41.3, "C23": 19.6, "C33": 42.2, "C44": 15.6, "C55": 21.2, "C66": 6.4}, "density_g_per_cm3": 3.61, "hydrostatic_bulk_modulus_GPa": 25.9, "bulk_modulus_bounds_GPa": [25.9, 26.2], "shear_modulus_bounds_GPa": [11.7, 14.2], "universal_anisotropy_index": 1.1, "bulk_over_shear_modulus": 2.01, "young_moduli_along_x_y_z_GPa": [40.8, 32.2, 27.8], "linear_compressibilities_along_x_y_z_per_TPa": [12.2, 16.3, 10.1], "longitudinal_sound_speed_km_per_s": 3.46, "transverse_sound_speed_km_per_s": 1.9, "mean_sound_speed_km_per_s": 2.11, "debye_temperature_K": 251, "minimum_lattice_thermal_conductivity_W_per_m_K": 0.64}, "measured": ["Measured on RbOH (P21/m): density 3.203 g/cm³ (284 K)."], "ground_state": {"method": "r²SCAN", "program": "dft", "energy_above_hull_meV_per_atom": 0, "magnetic_order": "none"}, "run_times": {"this_property": ["r²SCAN relaxation in a fixed cell for the elastic constants, 6 runs (6 atoms, 200 k-points): from 13 s to 17 s (both of those: 5 steps) on 4 vCPUs (AMD EPYC), summing to 89 s."]}}